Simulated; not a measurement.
{"formula": "La5Si3N9", "space_group": "Cmce", "property": "orbital make-up of the electronic states", "method": {"name": "r²SCAN, with Löwdin's projections of the states", "program": "our DFT code", "known_error": "In our tests on 61 crystals, our DFT code and VASP agreed within 0.05 eV on a centre and 1 point on a share nine times in ten, but another choice of orbitals often changes a share by 10 to 60% of itself, and typically moves a centre by 0.1 eV, or by 0.3 for an early metal's d and 0.7 for a metal's p."}, "notes": ["Our DFT code projects the states on free atoms' orbitals, made orthogonal by Löwdin's method, and our own script averages over energy, so counts and shares are approximate.", "A shell's centre is the mean energy of the middle 80% of its filled states, over all its element's atoms, and its marks are the means around their 10% and 90% points. Its count includes its share of the bonds, so a formally empty shell has one too.", "What a shell has below the lowest energy that is counted, as in the 2s bands of N, O and F, is left out, so its count can be short.", "Energies are from the valence-band top, and states are counted down to −12 eV. A shell may have gaps between its marks, so its centre is a mean and needn't be a level. Weight in a distant band can pull a mark far out, and the centre too.", "The shares of the highest filled and the lowest empty state are means over any states that are degenerate with them. Those within 0.3 eV can differ, since a flatter band nearby can outweigh that state.", "The rest of the states lies in shells that aren't named, such as most elements' outer s, or in no orbital, as between the atoms. Most metals' empty p shells aren't projected on, so their neighbours' counts and shares take in part of that weight.", "The d shell of La is wide enough to take in part of the neighbours' states, so its weight in the filled states can be too high.", "The f shell of La is empty in the free atom, so its count is mixed in from other states, and its weight in the filled states depends much on the projection.", "r²SCAN puts the empty f levels of La too low, so their share of the lowest empty states can be too high.", "The remaining notes are on the crystal's structure and ground state.", "The gap in r²SCAN is typically 20 to 30% too narrow, by our tests."], "structure": {"cell": {"a": 10.677, "b": 11.435, "c": 16.032}, "sites": [["La", "8d", 0.2068, 0, 0], ["La", "8f", 0, 0.0038, 0.3863], ["La", "8f", 0, 0.0179, 0.8378], ["La", "16g", 0.2106, 0.2436, 0.6305], ["Si", "8e", 0.25, 0.0357, 0.25], ["Si", "8f", 0, 0.2223, 0.2737], ["Si", "8f", 0, 0.2381, 0.4824], ["N", "8f", 0, 0.1365, 0.0444], ["N", "8f", 0, 0.1626, 0.7056], ["N", "8f", 0, 0.2299, 0.8757], ["N", "16g", 0.1246, 0.1304, 0.2575], ["N", "16g", 0.1312, 0.1471, 0.4996], ["N", "16g", 0.2382, 0.0354, 0.8453]], "relaxed_in": "r²SCAN", "starting_structure": "a calculated one from the Materials Project"}, "values": {"filled_shells": {"La 5d": {"electrons_per_atom": 1.3, "centre_eV": -2.35, "lower_mark_eV": -4.4, "upper_mark_eV": -0.9}, "La 4f": {"electrons_per_atom": 0.2, "centre_eV": -1.45, "lower_mark_eV": -3.7, "upper_mark_eV": -0.4}, "Si 3p": {"electrons_per_atom": 1.0, "centre_eV": -4.33, "lower_mark_eV": -6.9, "upper_mark_eV": -2.2}, "N 2p": {"electrons_per_atom": 4.2, "centre_eV": -2.23, "lower_mark_eV": -5.2, "upper_mark_eV": -0.6}}, "shares_within_0.3_eV_of_the_valence_band_top_percent": {"N 2p": 85, "La 4f": 6, "La 5d": 5, "the rest": 4}, "shares_within_0.3_eV_of_the_conduction_band_bottom_percent": {"La 5d": 67, "La 4f": 16, "N 2p": 8, "Si 3p": 3, "the rest": 6}, "shares_of_the_highest_filled_state_percent": {"N 2p": 86, "La 4f": 7, "La 5d": 4, "the rest": 3}, "shares_of_the_lowest_empty_state_percent": {"La 5d": 72, "La 4f": 13, "N 2p": 5, "Si 3p": 3, "the rest": 7}}, "ground_state": {"method": "r²SCAN", "program": "our DFT code", "energy_above_hull_meV_per_atom": 0, "magnetic_order": "none"}, "run_times": {"this_property": ["Our DFT code, r²SCAN single point with density of states (68 atoms, 48 k-points, 196-point k-mesh for the density of states): 4.9 min on 16 vCPUs (AMD EPYC)."]}}